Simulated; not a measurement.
{"formula": "Sr2MgCl6", "space_group": "P2_1/c", "property": "spin–orbit splittings at the band edges", "method": {"name": "r²SCAN with spin–orbit coupling", "program": "dft", "known_error": "In our tests on 11 semiconductors with no atom heavier than tellurium, r²SCAN's split-off energies were typically 5% under the measured ones (in Carrier and Wei, arXiv:cond-mat/0403409), while its gaps are usually too narrow, and its spin splittings have had only one test against measurement (Sakano et al., arXiv:1205.3005)."}, "notes": ["The bands, and so the gap, were made self-consistent with spin–orbit coupling, with no atom moved.", "The crystal has an inversion, which with time reversal keeps every level twofold, so no band's spins are split.", "The remaining notes are on the crystal's structure and ground state.", "The gap of a halide in r²SCAN+rVV10 is typically 25 to 35% too narrow, by our tests."], "structure": {"cell": {"a": 6.453, "b": 7.515, "c": 11.106, "beta": 123.74}, "sites": [["Sr", "4e", 0.2831, 0.107, 0.745], ["Mg", "2a", 0, 0, 0], ["Cl", "4e", 0.1397, 0.0299, 0.2536], ["Cl", "4e", 0.214, 0.701, 0.056], ["Cl", "4e", 0.3764, 0.1656, 0.0548]], "relaxed_in": "r²SCAN+rVV10", "starting_structure": "a calculated one from the Alexandria database"}, "values": {"r²SCAN_gap_without_the_coupling_eV": 6.41, "r²SCAN_gap_with_the_coupling_eV": 6.4, "valence_top_at": "Γ", "conduction_bottom_at": "Γ", "valence_spin_splitting_meV": 0, "valence_spin_splitting_coefficient_α_eV_Å": 0, "conduction_spin_splitting_meV": 0, "conduction_spin_splitting_coefficient_α_eV_Å": 0}, "ground_state": {"method": "r²SCAN+rVV10", "program": "dft", "energy_above_hull_meV_per_atom": 2, "magnetic_order": "none"}, "notes_on_the_results": {"notes": ["Without the coupling, neither edge is a threefold level that lies clear of the other bands, so no split-off energy is given."]}, "run_times": {"this_property": ["r²SCAN single point (18 atoms, 24 k-points): 15 s on 4 vCPUs (Intel Xeon).", "r²SCAN single point (18 atoms, 96 k-points): 16 s on 16 vCPUs (Intel Xeon).", "r²SCAN single point with band energies (18 atoms, 24 k-points, bands at 73 k-points): 14 s on 16 vCPUs (Intel Xeon).", "r²SCAN single point with band energies (18 atoms, 24 k-points, bands at 5 k-points): 20 s on 4 vCPUs (Intel Xeon).", "r²SCAN+SOC single point with band energies (18 atoms, 24 k-points, with a search for the band edges over many further k-points): 24 s on 16 vCPUs (Intel Xeon).", "Together these used 17 vCPU-minutes."]}}